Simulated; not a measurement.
{"series": "The ions of RuFₙCl, in the gas", "what_changes": "the number of F ligands, n", "about": "These values are gathered from the members' own records, and the series may have further members that aren't given here. A pair of members is compared in the methods that have both. The methods disagree on it if two put it in opposite orders, each by more than any stated margin, and it's otherwise too close to tell if one is within that margin. Signs are counted likewise. A percentage is null where the mean size is within the margin. Agreement between methods doesn't show that they're right.", "quantities": [{"quantity": "the vertical ionisation energy, in eV", "methods_and_checks": ["Single points in PySCF, in a triple-zeta basis with diffuse functions (quadruple zeta for CCSD(T)), on ωB97X-D3(BJ) structures, with a shared spin–orbit shift and, unless the value is vertical, zero-point energy. A member may never have been made. The check that follows covers only the members that are marked as within it. On 24 measured vertical ionisation energies of transition metals' compounds (d⁰ and d¹⁰ halides and oxides, metallocenes and two carbonyls), ωB97M-V is off by a mean of 0.22 eV (2.3%), which passes the limit of 5% that was set beforehand, as do its trends."], "members": [{"member": "RuCl", "note": "The spin–orbit shift, which is only rough for a transition metal's ions, is 0.16 eV for this value.", "ωB97M-V": 8.41, "PBE0-D3(BJ)": 8.27, "r²SCAN-D4": 8.16, "B2GP-PLYP-D3(BJ)": 8.29, "CCSD(T)": 8.22}, {"member": "RuFCl", "ωB97M-V": 10.58, "PBE0-D3(BJ)": 10.29, "r²SCAN-D4": 10.04, "B2GP-PLYP-D3(BJ)": 10.35, "CCSD(T)": 10.31}, {"member": "RuF2Cl", "ωB97M-V": 10.58, "PBE0-D3(BJ)": 10.32, "r²SCAN-D4": 9.94, "B2GP-PLYP-D3(BJ)": 10.51, "CCSD(T)": 10.35}, {"member": "RuF3Cl", "note": "In ωB97M-V, RuF3Cl⁺ at the neutral's structure is a mixture of spins (⟨S²⟩ is 4.21, against 3.75 for a pure quartet), and no energy is corrected for that. In r²SCAN-D4 and CCSD(T), RuF3Cl⁺ at the neutral's structure slid away from the electronic state that it started in. Its own record has more doubts.", "ωB97M-V": 11.97, "PBE0-D3(BJ)": 11.79, "r²SCAN-D4": 11.32, "B2GP-PLYP-D3(BJ)": 12.08, "CCSD(T)": 12.02}], "agreement": {"margin": 0.05, "all methods": {"on_each_member's_sign": {"agree": 4, "disagree": 0}, "on_each_pair's_order": {"agree": 5, "disagree": 1}}, "PBE0-D3(BJ) against ωB97M-V": {"on_each_member's_sign": {"agree": 4, "disagree": 0}, "on_each_pair's_order": {"agree": 5, "disagree": 0, "too_close_to_tell": 1}, "mean_difference": -0.218, "mean_absolute_difference_as_percent_of_the_mean_size": 2.1, "mean_absolute_difference_in_changes_between_members_as_percent_of_their_mean_size": 5.0}, "r²SCAN-D4 against ωB97M-V": {"on_each_member's_sign": {"agree": 4, "disagree": 0}, "on_each_pair's_order": {"agree": 5, "disagree": 0, "too_close_to_tell": 1}, "mean_difference": -0.52, "mean_absolute_difference_as_percent_of_the_mean_size": 5.0, "mean_absolute_difference_in_changes_between_members_as_percent_of_their_mean_size": 12.2}, "B2GP-PLYP-D3(BJ) against ωB97M-V": {"on_each_member's_sign": {"agree": 4, "disagree": 0}, "on_each_pair's_order": {"agree": 5, "disagree": 0, "too_close_to_tell": 1}, "mean_difference": -0.0775, "mean_absolute_difference_as_percent_of_the_mean_size": 1.3, "mean_absolute_difference_in_changes_between_members_as_percent_of_their_mean_size": 10.0}, "CCSD(T) against ωB97M-V": {"on_each_member's_sign": {"agree": 4, "disagree": 0}, "on_each_pair's_order": {"agree": 5, "disagree": 0, "too_close_to_tell": 1}, "mean_difference": -0.16, "mean_absolute_difference_as_percent_of_the_mean_size": 1.8, "mean_absolute_difference_in_changes_between_members_as_percent_of_their_mean_size": 9.4}}}, {"quantity": "the adiabatic ionisation energy, in eV", "methods_and_checks": ["Single points in PySCF, in a triple-zeta basis with diffuse functions (quadruple zeta for CCSD(T)), on ωB97X-D3(BJ) structures, with a shared spin–orbit shift and, unless the value is vertical, zero-point energy. A member may never have been made. Each ion has the lowest form that any start reached. Other isomers weren't searched for, and may lie lower. The check that follows covers only the members that are marked as within it. On 23 measured adiabatic ionisation energies of transition metals' compounds (small oxides, carbonyls, Cp compounds and three monofluorides), ωB97M-V is off by a mean of 0.22 eV (2.9%), which passes the limit of 5% that was set beforehand, as do its trends."], "members": [{"member": "RuCl", "note": "The spin–orbit shift, which is only rough for a transition metal's ions, is 0.16 eV for this value.", "ωB97M-V": 8.3, "PBE0-D3(BJ)": 8.15, "r²SCAN-D4": 8.05, "B2GP-PLYP-D3(BJ)": 8.18, "CCSD(T)": 8.12}, {"member": "RuFCl", "ωB97M-V": 10.1, "PBE0-D3(BJ)": 10.01, "r²SCAN-D4": 9.8, "B2GP-PLYP-D3(BJ)": 10.06, "CCSD(T)": 10.16}, {"member": "RuF2Cl", "note": "The triplet of RuF2Cl⁺ lies too close to its quintet to be sure of its spin.", "ωB97M-V": 10.46, "PBE0-D3(BJ)": 10.2, "r²SCAN-D4": 9.88, "B2GP-PLYP-D3(BJ)": 10.16, "CCSD(T)": 10.27}, {"member": "RuF3Cl", "note": "The methods disagree on the spin of RuF3Cl⁺: the quartet is lower in r²SCAN-D4, by up to 0.03 eV. The relaxed RuF3Cl⁺ is taken as the doublet in every method. The singlet of RuF3Cl lies too close to its quintet to be sure of its spin.", "ωB97M-V": 10.82, "PBE0-D3(BJ)": 10.83, "r²SCAN-D4": 10.64, "B2GP-PLYP-D3(BJ)": 10.65, "CCSD(T)": 10.91}], "agreement": {"margin": 0.05, "all methods": {"on_each_member's_sign": {"agree": 4, "disagree": 0}, "on_each_pair's_order": {"agree": 6, "disagree": 0}}, "PBE0-D3(BJ) against ωB97M-V": {"on_each_member's_sign": {"agree": 4, "disagree": 0}, "on_each_pair's_order": {"agree": 6, "disagree": 0}, "mean_difference": -0.123, "mean_absolute_difference_as_percent_of_the_mean_size": 1.3, "mean_absolute_difference_in_changes_between_members_as_percent_of_their_mean_size": 11.0}, "r²SCAN-D4 against ωB97M-V": {"on_each_member's_sign": {"agree": 4, "disagree": 0}, "on_each_pair's_order": {"agree": 6, "disagree": 0}, "mean_difference": -0.327, "mean_absolute_difference_as_percent_of_the_mean_size": 3.3, "mean_absolute_difference_in_changes_between_members_as_percent_of_their_mean_size": 15.8}, "B2GP-PLYP-D3(BJ) against ωB97M-V": {"on_each_member's_sign": {"agree": 4, "disagree": 0}, "on_each_pair's_order": {"agree": 6, "disagree": 0}, "mean_difference": -0.158, "mean_absolute_difference_as_percent_of_the_mean_size": 1.6, "mean_absolute_difference_in_changes_between_members_as_percent_of_their_mean_size": 10.5}, "CCSD(T) against ωB97M-V": {"on_each_member's_sign": {"agree": 4, "disagree": 0}, "on_each_pair's_order": {"agree": 6, "disagree": 0}, "mean_difference": -0.055, "mean_absolute_difference_as_percent_of_the_mean_size": 1.3, "mean_absolute_difference_in_changes_between_members_as_percent_of_their_mean_size": 13.6}}}, {"quantity": "the adiabatic electron affinity, in eV", "methods_and_checks": ["Single points in PySCF, in a triple-zeta basis with diffuse functions (quadruple zeta for CCSD(T)), on ωB97X-D3(BJ) structures, with a shared spin–orbit shift and, unless the value is vertical, zero-point energy. A member may never have been made. Each ion has the lowest form that any start reached. Other isomers weren't searched for, and may lie lower. The check that follows covers only the members that are marked as within it. On 36 measured adiabatic electron affinities of transition metals' compounds (mostly oxides and carbonyls, with only two halides), ωB97M-V is off by a mean of 0.20 eV (9.8%), which passes the limit of 12% that was set beforehand, as do its trends."], "members": [{"member": "RuCl", "note": "The spin–orbit shift, which is only rough for a transition metal's ions, is 0.15 eV for this value.", "ωB97M-V": 1.24, "PBE0-D3(BJ)": 1.33, "r²SCAN-D4": 1.51, "B2GP-PLYP-D3(BJ)": 1.4, "CCSD(T)": 1.57}, {"member": "RuFCl", "ωB97M-V": 2.36, "PBE0-D3(BJ)": 2.14, "r²SCAN-D4": 2.16, "B2GP-PLYP-D3(BJ)": 2.33, "CCSD(T)": 2.32}, {"member": "RuF2Cl", "ωB97M-V": 3.19, "PBE0-D3(BJ)": 2.95, "r²SCAN-D4": 2.83, "B2GP-PLYP-D3(BJ)": 3.15, "CCSD(T)": 3.26}, {"member": "RuF3Cl", "note": "The singlet of RuF3Cl lies too close to its quintet to be sure of its spin.", "ωB97M-V": 4.67, "PBE0-D3(BJ)": 4.34, "r²SCAN-D4": 4.11, "B2GP-PLYP-D3(BJ)": 4.48, "CCSD(T)": 4.58}], "agreement": {"margin": 0.05, "all methods": {"on_each_member's_sign": {"agree": 4, "disagree": 0}, "on_each_pair's_order": {"agree": 6, "disagree": 0}}, "PBE0-D3(BJ) against ωB97M-V": {"on_each_member's_sign": {"agree": 4, "disagree": 0}, "on_each_pair's_order": {"agree": 6, "disagree": 0}, "mean_difference": -0.175, "mean_absolute_difference_as_percent_of_the_mean_size": 7.7, "mean_absolute_difference_in_changes_between_members_as_percent_of_their_mean_size": 11.5}, "r²SCAN-D4 against ωB97M-V": {"on_each_member's_sign": {"agree": 4, "disagree": 0}, "on_each_pair's_order": {"agree": 6, "disagree": 0}, "mean_difference": -0.212, "mean_absolute_difference_as_percent_of_the_mean_size": 12.1, "mean_absolute_difference_in_changes_between_members_as_percent_of_their_mean_size": 23.8}, "B2GP-PLYP-D3(BJ) against ωB97M-V": {"on_each_member's_sign": {"agree": 4, "disagree": 0}, "on_each_pair's_order": {"agree": 6, "disagree": 0}, "mean_difference": -0.025, "mean_absolute_difference_as_percent_of_the_mean_size": 3.7, "mean_absolute_difference_in_changes_between_members_as_percent_of_their_mean_size": 9.5}, "CCSD(T) against ωB97M-V": {"on_each_member's_sign": {"agree": 4, "disagree": 0}, "on_each_pair's_order": {"agree": 6, "disagree": 0}, "mean_difference": 0.0675, "mean_absolute_difference_as_percent_of_the_mean_size": 4.6, "mean_absolute_difference_in_changes_between_members_as_percent_of_their_mean_size": 12.3}}}, {"quantity": "the peak of the total cross section for ionisation by electrons, in Å²", "methods_and_checks": ["The binary-encounter-Bethe (BEB) model, on PySCF's Hartree–Fock orbitals with its threshold moved to DFT's ionisation energy, or on G₀W₀'s levels from ωB97X-D3(BJ). Both have core potentials beyond Ne. On 1 measured peak cross section of a transition metal's compound, BEB on Hartree–Fock's levels is off by 0.30 Å² (2.0%), but that is too few to judge."], "members": [{"member": "RuCl", "BEB on Hartree–Fock's levels": 9.7, "BEB on G₀W₀'s levels": 11.1}, {"member": "RuFCl", "BEB on Hartree–Fock's levels": 8.34, "BEB on G₀W₀'s levels": 9.85}, {"member": "RuF2Cl", "BEB on Hartree–Fock's levels": 8.78, "BEB on G₀W₀'s levels": 10.8}, {"member": "RuF3Cl", "note": "The singlet of RuF3Cl lies too close to its quintet to be sure of its spin.", "BEB on Hartree–Fock's levels": 8.96, "BEB on G₀W₀'s levels": 11.2}], "agreement": {"BEB on G₀W₀'s levels against BEB on Hartree–Fock's levels": {"on_each_member's_sign": {"agree": 4, "disagree": 0}, "on_each_pair's_order": {"agree": 5, "disagree": 1}, "mean_difference": 1.79, "mean_absolute_difference_as_percent_of_the_mean_size": 20.0, "mean_absolute_difference_in_changes_between_members_as_percent_of_their_mean_size": 71.1}}}, {"quantity": "the mean static electronic polarisability, in Å³", "methods_and_checks": ["ωB97M-V without its VV10 term, in PySCF, with all electrons in x2c-TZVPPall and diffuse functions. The polarisability is the electronic part alone, from the dipole in small static fields. The check that follows covers only the members that are marked as within it. On 16 measured polarisabilities (of hydrides, halides, three metallocenes and OsO4), ωB97M-V is off by a mean of 0.31 Å³ (3.6%), which passes the limit of 6% that was set beforehand, as do its trends."], "members": [{"member": "RuCl", "ωB97M-V": 7.57}, {"member": "RuFCl", "ωB97M-V": 7.1}, {"member": "RuF2Cl", "ωB97M-V": 8.29}, {"member": "RuF3Cl", "note": "The singlet of RuF3Cl lies too close to its quintet to be sure of its spin.", "ωB97M-V": 8.5}]}]}